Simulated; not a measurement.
{"formula": "K2SmMoO4(PO4)", "space_group": "Ibca", "property": "refractive index and optical absorption", "method": {"name": "r²SCAN by independent particles, moved to HSE06's gap, without excitons, local fields, phonons or spin–orbit coupling", "program": "our DFT code", "known_error": "We have no test with 4f electrons held in the core, and in our tests on 54 other crystals with direct gaps over 1.2 eV, it missed the refractive index measured below the gap by 3% on average."}, "notes": ["The 4f electrons of Sm are held in the core, so every transition from or to them is missing, and the real crystal can absorb light below these onsets.", "The onsets share the error of HSE06's gap. In our tests on 35 oxides of early transition metals to which it gave over 4 eV, HSE06's gap was always wider than the measured one, mostly an edge of absorption, by 1.0 eV on average.", "Coordinates of k are in the reciprocal axes of the conventional cell.", "The remaining notes are on the crystal's structure and ground state.", "Sm is calculated as trivalent, with its 4f electrons held in the core, so their moment and levels are left out. Its PAW file is pslibrary's, regenerated with an added f projector that was set by agreement with VASP.", "Sm's empty 4f level may really lie below the conduction band, and narrow the gap.", "The gap in r²SCAN is usually too narrow, unless a real 4f level lies inside it."], "structure": {"cell": {"a": 7.016, "b": 12.304, "c": 19.767}, "sites": [["K", "16f", 0.0324, 0.0788, 0.1556], ["Sm", "8d", 0.25, 0.325, 0], ["Mo", "8e", 0, 0.25, 0.3328], ["P", "8d", 0.25, 0.0705, 0], ["O", "16f", 0.0541, 0.1363, 0.7829], ["O", "16f", 0.0796, 0.1494, 0.0091], ["O", "16f", 0.2052, 0.2211, 0.3835], ["O", "16f", 0.2284, 0.0036, 0.5618]], "relaxed_in": "r²SCAN", "starting_structure": "a measured one from the Crystallography Open Database"}, "values": {"refractive_index_at_long_wavelengths": 1.72, "electronic_permittivity": 2.95, "refractive_index_at_589_nm": 1.74, "refractive_index_at_589_nm_by_polarisation": {"along a": 1.73, "along b": 1.76, "along c": 1.73}, "birefringence_at_long_wavelengths": 0.035, "birefringence_at_589_nm": 0.037, "abbe_number": 42, "onset_of_direct_absorption_at_1_per_μm_eV": 5.79, "onset_above_band_gap_eV": 0.23, "onset_of_direct_absorption_at_10_per_μm_eV": 6.04, "direct_absorption_at_589_nm_per_μm": 0, "efficiency_of_an_ideal_solar_cell_0.5_μm_thick_by_direct_absorption_percent": 0.0}, "ground_state": {"method": "r²SCAN", "program": "our DFT code", "energy_above_hull_meV_per_atom": 0, "magnetic_order_without_4f_moments": "none"}, "notes_on_the_results": {"notes": ["Every transition is moved up by 1.16 eV, which makes the least direct gap 5.56 eV, as in HSE06. That is also its band gap.", "The transition across r²SCAN's least direct gap, at the zone-boundary point k = (0, 0, 1), is forbidden or nearly so: its Kane energy 2|p|²/m is under 0.01 eV. The first transition at that point whose mean Kane energy is 1 eV or more lies 0.77 eV higher.", "Some polarisation reaches 1 per μm at 5.78 eV, and at 5.87 eV all of them do, a spread of 0.09 eV. By axis, it is first reached at 5.78 eV along a, 5.78 eV along b and 5.87 eV along c.", "Up to 13 eV, the mean ε₂, smoothed by 0.1 eV, has peaks of 4.0 at 6.6 eV, 2.4 at 8.5 eV, 4.5 at 9.4 eV and 3.1 at 11.4 eV."]}, "run_times": {"this_property": ["Our DFT code, HSE06 single point with band energies (52 atoms, 9 k-points, bands at 5 k-points): 5.7 min on 32 vCPUs (AMD EPYC).", "Our DFT code, r²SCAN single point with independent-particle optics (52 atoms, 24 k-points, 12-point k-mesh for the optics, 405 bands, k·p interpolation between the k-points): 86 s on 16 vCPUs (AMD EPYC).", "Our DFT code, r²SCAN single point with independent-particle optics (52 atoms, 24 k-points, 1 k-point for the optics, 135 empty bands): 29 s on 16 vCPUs (AMD EPYC).", "Together these used 3.5 vCPU-hours."]}}